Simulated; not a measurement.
{"formula": "Sr2(PO4)I", "space_group": "P2_1/c", "property": "band gap", "method": {"name": "HSE06, without phonons or spin–orbit coupling, but for the values that name the coupling", "program": "dft", "known_error": "In our tests on crystals other than halides to which it gave 4 to 6 eV, HSE06 missed 14 measured band gaps by 0.4 eV on average, nearly always too narrow, and 28 edges of absorption by as much, either way."}, "notes": ["The change that spin–orbit coupling makes to the gap is from HSE06 made self-consistent with it.", "HSE06's band edges weren't searched for again with the coupling, so its gap with that may really be narrower.", "Coordinates of k are in the reciprocal axes of the conventional cell."], "caution": "The crystal's structure or ground state is in some doubt; see the notes after the results.", "structure": {"cell": {"a": 9.157, "b": 8.93, "c": 8.436, "beta": 112.09}, "sites": [["Sr", "4e", 0.1475, 0.1954, 0.0381], ["Sr", "4e", 0.2463, 0.6718, 0.9495], ["P", "4e", 0.0415, 0.5531, 0.2417], ["O", "4e", 0.0684, 0.1121, 0.7113], ["O", "4e", 0.1039, 0.5824, 0.4365], ["O", "4e", 0.1238, 0.6656, 0.1646], ["O", "4e", 0.139, 0.0825, 0.3346], ["I", "4e", 0.4912, 0.0998, 0.743]], "relaxed_in": "r²SCAN", "starting_structure": "a calculated one from the Materials Project"}, "values": {"band_gap_eV": 5.37, "gap_type": "direct", "valence_top_at": "Γ", "conduction_bottom_at": "Γ", "least_direct_gap_eV": 5.37, "band_gap_with_spin_orbit_eV": 5.09, "least_direct_gap_with_spin_orbit_eV": 5.09}, "ground_state": {"method": "r²SCAN", "program": "dft", "energy_above_hull_meV_per_atom": 0, "band_gap_eV": 4.95, "band_gap_with_spin_orbit_eV": 4.69, "magnetic_order": "none"}, "notes_on_the_results": {"notes": ["The valence bands are as high at the zone-boundary point k = (0.5, 0, 0), to within 0.01 eV.", "The remaining notes are on the crystal's structure and ground state.", "The ground state's band edges weren't searched for again with spin–orbit coupling, so its gap with that may be too wide."]}, "run_times": {"this_property": ["HSE06 single point with band energies, 2 runs (32 atoms): 23 s (6 k-points, bands at 1 k-point) and 36 s (12 k-points, bands at 6 k-points) on 16 vCPUs (AMD EPYC).", "HSE06+SOC single point with band energies (32 atoms, 6 k-points, bands at 1 k-point): 65 s on 32 vCPUs (AMD EPYC).", "Together these used 50 vCPU-minutes."]}}